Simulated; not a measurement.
{"formula": "Y8CAs3Te4", "space_group": "R-3m", "property": "optical response and colour of a metal", "method": {"name": "r²SCAN+rVV10", "program": "dft", "known_error": "In our tests on 21 metals, its reflectance near 633 nm missed the measured one by 4 percentage points in the median, but by 19 to 28 in copper, TiN and AuAl₂, and in an earlier test by 38 in VN."}, "notes": ["The spectrum is that of independent particles, without local fields or spin–orbit coupling. The free electrons' damping isn't calculated, but taken as 0.1 eV. The transitions between bands are smeared by 0.1 eV, and their lifetimes, which would smooth peaks and dips, are left out.", "A reflectance is a flat surface's at normal incidence, and the colour is that of its mirror reflection in daylight. They and ε are means over polarisations. The film is free-standing and has that mean ε, and the sunlight is AM1.5G. The sphere is far smaller than the wavelength, and a value for a range is a mean over photon energy.", "The lowest plasmon is taken as the first energy at which ε₁ rises through zero with an ε₂ under 2, or under 5 if that zero is sharp. The strongest peak of energy loss can lie far higher. Over 8 eV ε₁ often grazes zero, so the plasmon can be many eV wide, and another zero could have counted. Its energy hasn't been tested against measurement."], "structure": {"cell": {"a": 8.216, "c": 21.005}, "sites": [["Y", "6c", 0, 0, 0.2603], ["Y", "18h", 0.1539, 0.8461, 0.0685], ["C", "3a", 0, 0, 0], ["As", "9e", 0.5, 0, 0], ["Te", "3b", 0, 0, 0.5], ["Te", "9d", 0.5, 0, 0.5]], "relaxed_in": "r²SCAN+rVV10", "starting_structure": "a calculated one from the Alexandria database"}, "values": {"unscreened_plasma_energy_of_free_electrons_eV": 3.27, "least_unscreened_plasma_energy_over_polarisations_eV": 2.59, "polarisation_of_plasmon_and_onset": "across c", "lowest_plasmon_eV": 16.11, "interband_onset_eV": null, "reflectance_percent": {"450 nm": 31, "550 nm": 31, "633 nm": 30, "650 nm": 29}, "permittivity_at_633_nm": {"ε1": 9.0, "ε2": 5.7}, "interband_ε2": {"0.5 eV": 7.3, "0.75 eV": 3.3, "1 eV": 3.4, "1.25 eV": 2.6, "1.5 eV": 3.2, "2 eV": 5.9, "3 eV": 6.8, "5 eV": 11}, "colour_CIELAB": {"L*": 63, "a*": -2, "b*": 0, "C*": 2}, "sunlight_absorbed_by_an_opaque_piece_percent": 66, "daylight_through_a_10_nm_film_percent": 48, "width_of_hyperbolic_range_eV": 0.06, "absorption_of_a_small_sphere_in_water_um2_per_um3": {"400 to 700 nm": 11, "700 to 1350 nm": 10}, "mean_interband_ε2_from_800_to_2500_nm": 3.4}, "ground_state": {"method": "r²SCAN+rVV10", "program": "dft", "energy_above_hull_meV_per_atom": 22, "magnetic_order": "none"}, "notes_on_the_results": {"notes": ["The free electrons' plasma energy is 3.27 eV (3.6 across c and 2.6 along c). The plasmon is given for light polarised across c, where the crystal conducts best. That polarisation's ε₁ first rises through zero at 1.26 eV, but with an ε₂ of 3.5 that is too damped to count as a plasmon. With such a loss a zero counts only if its width is under a fifth of its energy, and this one's width is 0.43 eV. The lowest zero that is sharp, or has little loss, is the plasmon at 16.11 eV.", "Up to 8 eV, the mean ε₂ of the transitions between bands has a local peak of 11 at 5.1 eV. For light polarised across c, the ε₂ of the transitions between bands is already over 1 at 0.3 eV, the lowest energy that is looked at, so no onset is given. A clear window, in which it stays under 1 just above the plasmon, is looked for only where the plasmon lies under 5 eV.", "At 633 nm, depending on the polarisation, it reflects 28% across c and 33% along c, a contrast of 5 points.", "Between 0.5 and 5 eV, a small sphere of it in water absorbs with its most prominent peak at 1.13 eV, where its cross-section for each volume is 18 μm² per μm³ and ε is −2.3 + 4.4i for the polarisation that absorbs most. By 5 eV that cross-section has risen further, to 37. The sphere's plasmon needs ε₁ near −3.5 and a small ε₂.", "From 0.92 eV to 0.98 eV the crystal is hyperbolic: ε₁ is negative for one polarisation and positive for another, and in both larger in size than ε₂. The loss matters least at 0.94 eV, where ε is −6.5 + 5.5i across c and 3.4 + 2.9i along c. Its lower end is set by the positive ε₁, and just beyond it ε is 2.8 + 2.9i along c. Its upper end is set by the negative ε₁, and just beyond it ε is −5.1 + 5.3i across c."]}, "run_times": {"this_property": ["r²SCAN+rVV10 single point with independent-particle optics (16 atoms, 162 k-points, 81-point k-mesh for the optics, 255 bands, k·p interpolation between the k-points): 35 s on 16 vCPUs (AMD EPYC)."]}}